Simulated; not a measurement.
{"formula": "DyPS4", "space_group": "I4_1/acd", "property": "elastic stiffness", "method": {"name": "r²SCAN, from the stresses under strains of about 1% with the atoms relaxed, at 0 K", "program": "our DFT code", "known_error": "In our tests of r²SCAN on semiconductors and insulators without moments, the bulk modulus was typically 6% from the measured one (167 crystals), and the shear modulus 4%, mostly too high (57)."}, "notes": ["The constants are the independent ones, in Voigt's notation, with x along a and y in the plane of a and b.", "The first three moduli are a polycrystal's, as Hill's means of Reuss's and Voigt's bounds, and they give the sound speeds and the Debye temperature. The hydrostatic bulk modulus is a single crystal's, in the limit of zero pressure. The minimum conductivity is Cahill's estimate of what vibrations alone would carry in the same solid fully disordered, at high temperature, and isn't the crystal's.", "An elastically stable crystal can still have unstable vibrations.", "With 4f held in the core, any softening from those electrons' order or their response to a strain is left out. In our tests on 19 such crystals of trivalent lanthanides, eight of them elements, the bulk modulus was typically 4% from the measured one.", "The remaining notes are on the crystal's structure and ground state.", "Dy is calculated as trivalent, with its 4f electrons held in the core, so their moment and levels are left out. Its PAW file is pslibrary's, regenerated with an added f projector that was set by agreement with VASP.", "The gap in r²SCAN is usually too narrow, but the 4f levels that are left out, above all Pr's and Tb's, can really lie inside a wide gap, and make the real one narrower still."], "values": {"bulk_modulus_GPa": 45.7, "shear_modulus_GPa": 25.6, "young_modulus_GPa": 64.7, "poisson_ratio": 0.26, "elastically_stable": true, "elastic_constants_GPa": {"C11": 67.7, "C12": 32.6, "C13": 28.3, "C33": 102, "C44": 27.8, "C66": 26.1}, "density_g_per_cm3": 3.9, "hydrostatic_bulk_modulus_GPa": 45.2, "bulk_modulus_bounds_GPa": [45.2, 46.1], "shear_modulus_bounds_GPa": [25.0, 26.2], "universal_anisotropy_index": 0.25, "bulk_over_shear_modulus": 1.78, "young_moduli_along_x_y_z_GPa": [49.6, 49.6, 85.5], "linear_compressibilities_along_x_y_z_per_TPa": [8.53, 8.53, 5.09], "longitudinal_sound_speed_km_per_s": 4.52, "transverse_sound_speed_km_per_s": 2.56, "mean_sound_speed_km_per_s": 2.85, "debye_temperature_K": 299, "minimum_lattice_thermal_conductivity_W_per_m_K": 0.67}, "structure": {"origin_choice": 2, "cell": {"a": 10.723, "c": 19.05}, "sites": [["Dy", "8a", 0, 0.25, 0.375], ["Dy", "8b", 0, 0.25, 0.125], ["P", "16e", 0.0376, 0, 0.25], ["S", "32g", 0.0661, 0.0042, 0.8394], ["S", "32g", 0.0878, 0.1134, 0.0033]], "relaxed_in": "r²SCAN", "starting_structure": "a measured one from the Crystallography Open Database"}, "ground_state": {"method": "r²SCAN", "program": "our DFT code", "energy_above_hull_meV_per_atom": 0, "magnetic_order_without_4f_moments": "none"}, "run_times": {"this_property": ["Our DFT code, r²SCAN relaxation in a fixed cell for the elastic constants, 5 runs (48 atoms, 16 k-points): from 19 s (3 steps) to 47 s (5 steps) on 16 vCPUs, summing to 2.9 min."]}}